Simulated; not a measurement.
{"formula": "Rb3ThCl7", "space_group": "Cm", "property": "band gap", "method": {"name": "HSE06, without phonons or spin–orbit coupling, but for the values that name the coupling", "program": "dft"}, "notes": ["The change that spin–orbit coupling makes to the gap is from HSE06 made self-consistent with it.", "Coordinates of k are in the reciprocal axes of the conventional cell."], "values": {"band_gap_eV": 5.79, "gap_type": "indirect", "valence_top_at": "zone-boundary point k = (0, 0, 0.5)", "conduction_bottom_at": "Γ", "least_direct_gap_eV": 5.84, "least_direct_gap_at": "zone-boundary point k = (0, 0, 0.5)", "band_gap_with_spin_orbit_eV": 5.76, "gap_type_with_spin_orbit": "indirect, but nearly direct", "least_direct_gap_with_spin_orbit_eV": 5.79}, "structure": {"cell": {"a": 11.016, "b": 10.025, "c": 8.445, "beta": 126.85}, "sites": [["Rb", "2a", 0, 0, 0], ["Rb", "4b", 0.0104, 0.2783, 0.5966], ["Th", "2a", 0.5585, 0, 0.1489], ["Cl", "2a", 0.3655, 0, 0.2493], ["Cl", "2a", 0.7038, 0, 0.9782], ["Cl", "2a", 0.8523, 0, 0.5187], ["Cl", "4b", 0.1225, 0.2461, 0.3108], ["Cl", "4b", 0.364, 0.1715, 0.8404]], "relaxed_in": "r²SCAN+rVV10", "starting_structure": "a calculated one from the Alexandria database"}, "ground_state": {"method": "r²SCAN+rVV10", "program": "dft", "energy_above_hull_meV_per_atom": 50, "band_gap_eV": 4.45, "band_gap_with_spin_orbit_eV": 4.34, "magnetic_order": "none"}, "notes_on_the_results": {"on_the_method": {"known_error": "In our tests on ten ionic halides to which it gave 4 to 6 eV, HSE06 was 1.1 to 2.6 eV narrower than the measured band gap."}}, "run_times": {"this_property": ["HSE06 single point with band energies, 2 runs (11 atoms): 21 s (18 k-points, bands at 5 k-points) and 21 s (12 k-points, bands at 3 k-points) on 16 vCPUs (Intel Xeon).", "HSE06+SOC single point with band energies (11 atoms, 12 k-points, bands at 3 k-points): 2.5 min on 16 vCPUs (Intel Xeon).", "Together these used 52 vCPU-minutes."]}}